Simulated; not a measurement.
{"formula": "CsDyS2", "space_group": "R-3m", "property": "refractive index and optical absorption", "method": {"name": "r²SCAN+rVV10 by independent particles, moved to HSE06's gap, without excitons, local fields, phonons or spin–orbit coupling", "program": "our DFT code"}, "notes": ["The 4f electrons of Dy are held in the core, so every transition from or to them is missing, and the real crystal can absorb light below these onsets.", "The onsets share the error of HSE06's gap. In our tests on six semiconductors with 4f electrons in the core, HSE06's gap was narrower than the measured one, mostly an edge of absorption, by 0.35 eV on average and by up to 0.6.", "Coordinates of k are in the reciprocal axes of the conventional cell.", "The remaining notes are on the crystal's structure and ground state.", "Dy is calculated as trivalent, with its 4f electrons held in the core, so their moment and levels are left out. Its PAW file is pslibrary's, regenerated with an added f projector that was set by agreement with VASP.", "The gap in r²SCAN+rVV10 is usually too narrow, but the 4f levels that are left out, above all Pr's and Tb's, can really lie inside a wide gap, and make the real one narrower still."], "values": {"refractive_index_at_long_wavelengths": 2.17, "electronic_permittivity": 4.73, "refractive_index_at_589_nm": 2.27, "refractive_index_at_589_nm_by_polarisation": {"across c": 2.29, "along c": 2.23}, "birefringence_at_long_wavelengths": 0.055, "birefringence_at_589_nm": 0.068, "abbe_number": 16, "onset_of_direct_absorption_at_1_per_μm_eV": 3.62, "onset_above_band_gap_eV": 0.63, "onset_of_direct_absorption_at_10_per_μm_eV": 3.77, "direct_absorption_at_589_nm_per_μm": 0, "efficiency_of_an_ideal_solar_cell_0.5_μm_thick_by_direct_absorption_percent": 0.6}, "structure": {"cell": {"a": 4.052, "c": 24.061}, "sites": [["Cs", "3a", 0, 0, 0], ["Dy", "3b", 0, 0, 0.5], ["S", "6c", 0, 0, 0.2276]], "relaxed_in": "r²SCAN+rVV10", "starting_structure": "a calculated one from the Materials Project"}, "ground_state": {"method": "r²SCAN+rVV10", "program": "our DFT code", "energy_above_hull_meV_per_atom": 0, "magnetic_order_without_4f_moments": "none"}, "notes_on_the_results": {"notes": ["Every transition is moved up by 0.65 eV, which makes the least direct gap 3.62 eV, as in HSE06. The band gap in HSE06 is 2.99 eV, and without phonons nothing is absorbed between the two.", "The transition across r²SCAN+rVV10's least direct gap, at the zone-boundary point k = (0, 0.5, 1), is allowed: its Kane energy 2|p|²/m is 1.28 eV, as a mean over polarisations (0.52 across c and 2.8 along c). Another strong transition lies only 0.07 eV higher, and isn't counted.", "The polarisations' onsets lie close together: their spread, from where one reaches 1 per μm to where all do, is 0.03 eV.", "Up to 11 eV, the mean ε₂, smoothed, has peaks of 4.9 at 4.7 eV and 8.5 at 7.9 eV.", "Sunlight (AM1.5G) offers 1.9 mA/cm² above the band gap of 2.99 eV, of which a film 500 nm thick on a mirror, with no reflection at its front, absorbs 0.3 by direct transitions. With only the radiative loss of a perfect absorber with that gap, a film's efficiency would be 0.6%. With so indirect a gap a real film also absorbs with a phonon's help, as silicon does, and could be far more efficient."], "on_the_method": {"known_error": "We have no test with 4f electrons held in the core, and in our tests on 54 other crystals with direct gaps over 1.2 eV, it missed the refractive index measured below the gap by 3% on average."}}, "run_times": {"this_property": ["Our DFT code, HSE06 single point with band energies (4 atoms, 100 k-points, bands at 1 k-point): 21 s on 16 vCPUs (AMD EPYC).", "Our DFT code, r²SCAN+rVV10 single point with independent-particle optics, 2 runs (4 atoms, 196 k-points): 11 s (1 k-point for the optics, 15 empty bands) and 42 s (26 empty bands) on 4 vCPUs (AMD EPYC).", "Together these used 9.1 vCPU-minutes."]}}